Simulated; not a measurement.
{"reaction": "Mo(OiPr)5 → MoH(OiPr)4 + Me2CO", "what": "β-Hydride elimination from OiPr in pentaisopropoxomolybdenum, in the gas", "ligands": {"OiPr": "isopropoxo"}, "about": "Each species is calculated as one uncharged molecule in vacuum, in its lowest form found, whatever its form in a real solid, liquid or vapour. Molecules are chosen to fill series, and some have never been made.", "series": ["β-Hydride elimination from OiPr in M(OiPr)5, in the gas", "β-Hydride elimination from X in MoX5, in the gas"], "method": {"program": "The DFT code, in Gaussian basis sets, with all electrons and scalar relativity (X2C).", "structures": "Shapes, conformers and spins were searched with the learned potential OrbMol-v2. The lowest few of each spin were then relaxed in PBE0-D3(BJ), which also gave the harmonic vibrations. That used x2c-TZVPPall on C and H, and the energies' basis on other atoms.", "energies": "Single points on those structures, each with a search for lower electronic states, in x2c-TZVPPall (quadruple zeta from K on) with added diffuse functions, and with no counterpoise correction. Open shells are unrestricted, and so is a singlet where that lowers it. Each species has the spin that is lowest in ωB97M-V, which is the main method. ωB97M(2) is a double hybrid. Its second-order term can fail badly for a partly filled d shell, above all in the first row.", "thermal_terms": "An ideal gas at 1 bar, of rigid rotors with PBE0-D3(BJ)'s unscaled harmonic vibrations. The entropy of modes under about 100 cm⁻¹ is damped by Grimme's formula. Only one conformer counts, so entropies and free energies of floppy molecules are rough. All the methods share these terms, and the spin–orbit shift.", "charges_and_bond_orders": "Intrinsic charges and spin populations come from the DFT code's own form of intrinsic atomic orbitals, and bond orders are Wiberg–Mayer indices in similar orbitals.", "spin_orbit_coupling": "Its shift is that of self-consistent two-component PBE0, in a triple-zeta basis with spin–orbit core potentials on heavy atoms. A light degenerate radical has its first-order lowering instead, and a free F, Cl or Br atom has its hydride's shift plus that lowering (an atom's from the DFT code's built-in PBE atom)."}, "check_against_measurements": "This kind of step is unchecked, as the check had no such case. On 16 measured enthalpies of reductive elimination (of H2, CH4, SiH4 or a halogen, mostly from groups 13 and 14), ωB97M-V is off by a mean of 11 kJ/mol (3.7%), and passes the marks that were set beforehand.", "check_of_the_search": "Of 139 random reactions that were searched again, with 2.5 times the effort and other random starts, 0 of 263 species and 2 of 32 saddles came out over 4 kJ/mol lower. The largest fall in a barrier was 41 kJ/mol (13%). The reaction enthalpies moved by a mean of 0.1 kJ/mol (0.04%). That leaves out 1 whose repeat hadn't ended.", "products_less_reactants": {"enthalpy_at_298_K_kJ_per_mol": {"ωB97M-V": 159.5, "PBE0-D3(BJ)": 165.9, "r²SCAN-D4": 169.6, "ωB97M(2)": 171.7}, "agreement": "The 4 values agree on its sign. They span 12 kJ/mol, or 8% of ωB97M-V's.", "its_parts_kJ_per_mol": {"ωB97M-V electronic energy": 177.6, "spin–orbit shift": 0.0, "PBE0-D3(BJ) zero-point energy": -20.2, "heating to 298 K": 2.2}, "PBE0-D3(BJ)_entropy_at_298_K_J_per_mol_K": 199, "ωB97M-V_Gibbs_energy_at_1_bar_kJ_per_mol": {"298 K": 100, "500 K": 59, "700 K": 18}, "D3(BJ)_dispersion's_part_of_PBE0's_value_kJ_per_mol": 21.4}, "barrier": {"path": "One step, in the reactant's spin, in which a hydrogen moves from the ligand's β carbon to the centre, through a four-membered ring. No other mechanism was searched, and one may be faster.", "search": "It's the lowest found in 48 tries with the learned potential OrbMol-v2, refined in PBE0-D3(BJ). It was followed downhill to both sides in PBE0-D3(BJ) too.", "check_against_measurements": "This reaction counts as unchecked, as the check had too few cases like it. A check on 9 measured activation energies (of β-hydride elimination from alkyls of B, Al and Ga, and of the decay of SiH4, Si2H6 and GeH4) missed its marks, as only 5 gave a saddle in PBE0. With ωB97M-V added for such saddles, 9 of the same cases give one, and ωB97M-V is off by a mean of 10 kJ/mol (6.3%), and most on Si2H6, whose saddle lies under its products. Its changes between like molecules are 83% off, and too few are clear for a verdict.", "notes": ["In enthalpy the saddle lies below the separate products, so parting those takes more than this barrier."], "from_the_separate_reactants_to_the_saddle_without_tunnelling": {"enthalpy_at_298_K_kJ_per_mol": {"ωB97M-V": 145.7, "PBE0-D3(BJ)": 157.6, "r²SCAN-D4": 145.4, "ωB97M(2)": 154.5}, "agreement": "The 4 values agree on its sign. They span 12 kJ/mol, or 8% of ωB97M-V's.", "its_parts_kJ_per_mol": {"ωB97M-V electronic energy": 160.5, "spin–orbit shift": 0.0, "PBE0-D3(BJ) zero-point energy": -13.6, "heating to 298 K": -1.2}, "PBE0-D3(BJ)_entropy_at_298_K_J_per_mol_K": -12, "ωB97M-V_Gibbs_energy_at_1_bar_kJ_per_mol": {"298 K": 149, "500 K": 150, "700 K": 151}, "D3(BJ)_dispersion's_part_of_PBE0's_value_kJ_per_mol": 1.0}, "saddle_in_PBE0-D3(BJ)": {"imaginary_wavenumber_cm⁻¹": 226, "breaking": [{"bond": "C–H", "length_Å": 1.904, "order": 0.15}, {"bond": "Mo–O", "length_Å": 2.287, "order": 0.27}], "forming": [{"bond": "Mo–H", "length_Å": 1.761, "order": 0.61}], "moving_hydrogen's_intrinsic_charge_e": -0.21, "centre's_intrinsic_charge_e": 1.59, "atoms_Å": "Mo 0.000 0.000 0.000; C -3.110 -2.649 -0.804; C -1.600 -2.523 -0.797; C -0.915 -3.692 -0.119; O -1.275 -1.332 -0.114; H -3.413 -3.546 -1.348; H -3.491 -2.717 0.217; H -3.564 -1.782 -1.285; H -1.237 -2.439 -1.824; H -1.262 -3.788 0.912; H -1.137 -4.621 -0.648; H 0.164 -3.541 -0.110; C -2.920 1.287 1.669; C -1.571 1.975 1.618; C -1.285 2.782 2.867; O -0.546 1.007 1.490; H -2.966 0.603 2.520; H -3.091 0.715 0.756; H -3.720 2.023 1.772; H -1.539 2.626 0.739; H -1.311 2.140 3.751; H -0.299 3.245 2.807; H -2.031 3.571 2.992; C 0.435 -1.796 3.178; C 1.373 -0.754 2.599; C 2.815 -0.993 3.002; O 1.292 -0.768 1.192; H 0.478 -1.792 4.270; H 0.711 -2.792 2.824; H -0.592 -1.593 2.871; H 1.056 0.234 2.953; H 2.927 -0.950 4.088; H 3.465 -0.236 2.559; H 3.148 -1.976 2.662; C -1.080 3.464 -2.166; C -0.617 2.023 -2.281; C -1.363 1.276 -3.373; O -0.818 1.378 -1.057; H -0.528 3.979 -1.379; H -0.929 4.001 -3.105; H -2.144 3.495 -1.917; H 0.456 2.029 -2.515; H -1.047 0.232 -3.409; H -2.435 1.295 -3.167; H -1.192 1.731 -4.352; C 3.114 -1.179 -1.140; C 1.894 -0.753 -1.892; C 2.132 0.036 -3.145; O 0.795 -1.310 -1.698; H 2.858 -1.423 -0.112; H 3.895 -0.421 -1.176; H 3.488 -2.078 -1.643; H 1.433 0.698 -0.748; H 1.198 0.305 -3.628; H 2.737 0.920 -2.951; H 2.707 -0.609 -3.818"}}, "rates": {"method": "Transition-state theory for this one path, with no tunnelling or recrossing. It's capped where the step or its reverse would outrun the collisions of hard spheres 5 Å across. It's the forward rate alone, in the high-pressure limit, so a small molecule at a reactor's pressure can be far slower, and a surface far faster. The rates aren't checked against measurements, and an error of 10 kJ/mol changes one 8-fold at 300 °C. The methods share their entropies, whose error can be tenfold too, and isn't in the spread.", "200 °C": {"log10_of_the_rate_per_s": {"ωB97M-V": -3.6, "PBE0-D3(BJ)": -4.9, "r²SCAN-D4": -3.6, "ωB97M(2)": -4.6}, "spread_across_methods_in_powers_of_ten": 1.3, "in_ωB97M-V": {"set_by": "the saddle", "ΔH_kJ_per_mol": 145, "log10_of_the_prefactor_of_exp(−ΔH/RT)_per_s": 12.5}}, "300 °C": {"log10_of_the_rate_per_s": {"ωB97M-V": -0.7, "PBE0-D3(BJ)": -1.7, "r²SCAN-D4": -0.6, "ωB97M(2)": -1.5}, "spread_across_methods_in_powers_of_ten": 1.1, "in_ωB97M-V": {"set_by": "the saddle", "ΔH_kJ_per_mol": 145, "log10_of_the_prefactor_of_exp(−ΔH/RT)_per_s": 12.6}}, "400 °C": {"log10_of_the_rate_per_s": {"ωB97M-V": 1.4, "PBE0-D3(BJ)": 0.5, "r²SCAN-D4": 1.4, "ωB97M(2)": 0.7}, "spread_across_methods_in_powers_of_ten": 0.9, "in_ωB97M-V": {"set_by": "the saddle", "ΔH_kJ_per_mol": 145, "log10_of_the_prefactor_of_exp(−ΔH/RT)_per_s": 12.7}}}, "species": [{"species": "Mo(OiPr)5", "name": "pentaisopropoxomolybdenum", "formula": "C15H35MoO5", "spin": "doublet", "⟨S²⟩_in_ωB97M-V": 0.754, "starts_relaxed": {"by the learned potential": 56, "by DFT, until clearly higher": 2}, "in_PBE0-D3(BJ)": {"bonds_to_the_centre": [{"ligand": "OiPr", "count": 1, "distances_Å": {"Mo–O": 1.842}, "bond_order": 0.96, "relaxed_force_constant_N_per_m": 387, "ligand's_intrinsic_charge_e": -0.29}, {"ligand": "OiPr", "count": 1, "distances_Å": {"Mo–O": 1.915}, "bond_order": 0.82, "relaxed_force_constant_N_per_m": 320, "ligand's_intrinsic_charge_e": -0.38}, {"ligand": "OiPr", "count": 2, "distances_Å": {"Mo–O": 1.88}, "bond_order": 0.9, "relaxed_force_constant_N_per_m": 355, "ligand's_intrinsic_charge_e": -0.34}, {"ligand": "OiPr", "count": 1, "distances_Å": {"Mo–O": 1.928}, "bond_order": 0.79, "relaxed_force_constant_N_per_m": 299, "ligand's_intrinsic_charge_e": -0.4}], "angles_degrees": {"O–Mo–O": [86, 87, 88, 94, 97, 119, 120, 122, 169]}, "centre's_charge_e": {"intrinsic": 1.74, "Bader": 2.59}, "centre's_intrinsic_spin_population": 0.9, "dipole_moment_D": 1.25, "highest_filled_level_eV": -5.41, "orbital_gap_eV": 3.48, "zero_point_energy_kJ_per_mol": 1290.1, "entropy_at_298_K_J_per_mol_K": 793, "strongest_harmonic_infrared_bands_[cm⁻¹,km/mol]": [[632, 267], [652, 274], [999, 726], [1136, 303], [3130, 324]], "atoms_Å": "Mo 0.000 0.000 0.000; C -2.497 -2.010 -1.918; C -1.162 -2.410 -1.326; C -1.118 -3.857 -0.890; O -0.897 -1.598 -0.187; H -2.711 -2.605 -2.808; H -3.298 -2.168 -1.194; H -2.490 -0.956 -2.204; H -0.368 -2.215 -2.055; H -1.887 -4.052 -0.140; H -1.292 -4.514 -1.745; H -0.145 -4.098 -0.462; C -3.327 0.425 1.678; C -2.129 1.357 1.673; C -2.050 2.194 2.934; O -0.949 0.602 1.551; H -3.267 -0.265 2.523; H -3.360 -0.164 0.760; H -4.257 0.992 1.758; H -2.203 2.022 0.803; H -1.963 1.549 3.812; H -1.179 2.849 2.902; H -2.943 2.814 3.048; C 1.562 -0.975 3.190; C 1.772 0.300 2.400; C 3.167 0.865 2.564; O 1.581 0.033 1.017; H 1.720 -0.797 4.256; H 2.262 -1.745 2.860; H 0.544 -1.341 3.052; H 1.032 1.039 2.717; H 3.357 1.115 3.610; H 3.287 1.769 1.966; H 3.914 0.136 2.242; C 0.874 3.102 -1.846; C -0.259 2.130 -2.097; C -1.483 2.801 -2.683; O -0.645 1.536 -0.865; H 1.732 2.581 -1.418; H 1.189 3.576 -2.777; H 0.558 3.881 -1.149; H 0.091 1.341 -2.769; H -2.285 2.075 -2.832; H -1.848 3.583 -2.014; H -1.245 3.253 -3.648; C 2.563 -2.229 -1.403; C 2.474 -0.729 -1.619; C 3.033 -0.311 -2.965; O 1.138 -0.294 -1.528; H 2.149 -2.498 -0.430; H 3.602 -2.562 -1.436; H 2.009 -2.762 -2.180; H 3.042 -0.237 -0.819; H 2.955 0.769 -3.092; H 4.084 -0.595 -3.055; H 2.475 -0.792 -3.773"}}, {"species": "MoH(OiPr)4", "name": "hydridotetraisopropoxomolybdenum", "formula": "C12H29MoO4", "spin": "doublet", "⟨S²⟩_in_ωB97M-V": 0.754, "starts_relaxed": {"by the learned potential": 48, "by DFT, until clearly higher": 3}, "in_PBE0-D3(BJ)": {"bonds_to_the_centre": [{"ligand": "H", "count": 1, "distances_Å": {"Mo–H": 1.686}, "bond_order": 0.84, "relaxed_force_constant_N_per_m": 211, "ligand's_intrinsic_charge_e": -0.19}, {"ligand": "OiPr", "count": 1, "distances_Å": {"Mo–O": 1.872}, "bond_order": 0.93, "relaxed_force_constant_N_per_m": 319, "ligand's_intrinsic_charge_e": -0.31}, {"ligand": "OiPr", "count": 1, "distances_Å": {"Mo–O": 1.902}, "bond_order": 0.86, "relaxed_force_constant_N_per_m": 341, "ligand's_intrinsic_charge_e": -0.37}, {"ligand": "OiPr", "count": 1, "distances_Å": {"Mo–O": 1.833}, "bond_order": 1.0, "relaxed_force_constant_N_per_m": 397, "ligand's_intrinsic_charge_e": -0.26}, {"ligand": "OiPr", "count": 1, "distances_Å": {"Mo–O": 1.927}, "bond_order": 0.8, "relaxed_force_constant_N_per_m": 288, "ligand's_intrinsic_charge_e": -0.4}], "angles_degrees": {"H–Mo–O": [83, 88, 113, 118], "O–Mo–O": [86, 87, 96, 99, 129, 164]}, "centre's_charge_e": {"intrinsic": 1.54, "Bader": 2.37}, "centre's_intrinsic_spin_population": 0.93, "dipole_moment_D": 2.92, "highest_filled_level_eV": -5.52, "orbital_gap_eV": 3.74, "zero_point_energy_kJ_per_mol": 1050.4, "entropy_at_298_K_J_per_mol_K": 697, "strongest_harmonic_infrared_bands_[cm⁻¹,km/mol]": [[627, 244], [1004, 772], [1146, 281], [1190, 174], [3129, 198]], "atoms_Å": "Mo 0.000 0.000 0.000; H 1.209 -1.048 -0.532; C -0.058 3.824 1.343; C 0.649 2.896 0.377; C 2.120 3.220 0.228; O 0.525 1.571 0.872; H 0.400 3.766 2.332; H -1.111 3.554 1.438; H 0.001 4.857 0.993; H 0.173 2.950 -0.606; H 2.626 3.136 1.192; H 2.589 2.527 -0.472; H 2.254 4.237 -0.148; C -1.502 -0.111 3.296; C -0.031 -0.353 3.009; C 0.590 -1.334 3.982; O 0.132 -0.843 1.700; H -1.644 0.259 4.314; H -2.067 -1.040 3.183; H -1.913 0.627 2.605; H 0.498 0.608 3.072; H 0.527 -0.959 5.006; H 1.639 -1.498 3.736; H 0.072 -2.295 3.933; C -3.490 1.030 -0.379; C -2.706 0.069 -1.247; C -3.562 -1.029 -1.836; O -1.686 -0.546 -0.469; H -2.838 1.807 0.025; H -4.274 1.515 -0.962; H -3.954 0.499 0.455; H -2.209 0.624 -2.051; H -2.955 -1.705 -2.439; H -4.040 -1.606 -1.042; H -4.339 -0.601 -2.472; C 0.255 -0.465 -3.638; C 1.066 0.538 -2.838; C 1.359 1.794 -3.635; O 0.382 0.898 -1.662; H 0.052 -1.357 -3.042; H 0.791 -0.768 -4.539; H -0.700 -0.025 -3.939; H 2.017 0.067 -2.557; H 1.940 2.499 -3.039; H 1.922 1.560 -4.541; H 0.424 2.281 -3.926"}}, {"species": "Me2CO", "name": "acetone", "formula": "C3H6O", "smiles": "CC(C)=O", "spin": "singlet"}], "run_times": ["search over shapes, conformers and spins, with the learned potential OrbMol-v2, 3 runs (10 to 56 atoms): 17 to 1,337 s each on 4 vCPUs (AMD EPYC, Intel Xeon).", "PBE0-D3(BJ) relaxations and vibrations, in the DFT code (56 atoms): 2,552 s on 32 vCPUs (AMD EPYC).", "single points in four functionals, with PBE0's charges and bond orders, in the DFT code, 2 runs (56 atoms): 634 to 823 s each on 32 vCPUs (AMD EPYC).", "PBE0-D3(BJ) relaxations and vibrations, in the DFT code (46 atoms): 8,459 s on 16 vCPUs (AMD EPYC).", "single points in four functionals, with PBE0's charges and bond orders, in the DFT code (46 atoms): 815 s on 16 vCPUs (AMD EPYC).", "PBE0-D3(BJ) relaxations and vibrations, in the DFT code (10 atoms): 15 s on 4 vCPUs (AMD EPYC).", "single points in four functionals, with PBE0's charges and bond orders, in the DFT code (10 atoms): 29 s on 4 vCPUs (AMD EPYC).", "PBE0 single points without and with spin–orbit coupling, in the DFT code, 3 runs (46 to 56 atoms): 398 to 965 s each on 16 vCPUs (AMD EPYC).", "PBE0 single points without and with spin–orbit coupling, in the DFT code (10 atoms): 5 s on 4 vCPUs (AMD EPYC).", "search for the saddle point, with the learned potential OrbMol-v2 (56 atoms): 4,842 s on 4 vCPUs (AMD EPYC).", "PBE0-D3(BJ) saddle search and vibrations, in the DFT code (56 atoms): 4,655 s on 32 vCPUs (AMD EPYC)."]}